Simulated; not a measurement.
{"formula": "SrCd2Sb2", "space_group": "P-3m1", "property": "relaxed structure and ground state", "method": {"name": "revPBE", "program": "dft", "in_general": "The crystal is relaxed with density functional theory in a plane-wave PAW code, using revPBE, a GGA functional, with spin. DFT starts from a learned potential's guess (PET-MAD or PET-OMat) where that lies near the starting structure, and from the starting structure too where the guess goes far. A few collinear magnetic orders are tried wherever a moment survives, and the relaxation keeps the starting symmetry unless such an order lowers it. All this is at 0 K, for perfectly ordered crystals, without zero-point energy, spin–orbit coupling, a Hubbard U or long-range dispersion forces."}, "structure": {"cell": {"a": 4.839, "c": 7.993}, "sites": [["Sr", "1a", 0, 0, 0], ["Cd", "2d", "1/3", "2/3", 0.3677], ["Sb", "2d", "1/3", "2/3", 0.7489]], "relaxed_in": "revPBE", "starting_structure": "a measured one from the Crystallography Open Database", "before_relaxation": {"space_group": "P-3m1", "cell": {"a": 4.709, "c": 7.822}, "sites": [["Sr", "1a", 0, 0, 0], ["Cd", "2d", "1/3", "2/3", 0.3692], ["Sb", "2d", "1/3", "2/3", 0.7492]]}}, "values": {"volume_Å3_per_atom": 32.41, "density_g_per_cm3": 5.7, "formation_energy_eV_per_atom": -0.522, "band_gap_eV": 0.0, "magnetic_order": "none"}, "measured": ["Measured at an unlisted temperature: a = 4.709 Å and c = 7.822 Å (Zeitschrift für Naturforschung B 33, 382, 1978; COD 7221362). The relaxed volume is 7.9% larger. In the measured cell, the relaxed fractional coordinates put every atom within 0.02 Å of its measured place."], "notes_on_the_results": {"notes": ["Relaxed SrCd₂Sb₂: space group P-3m1, 5 atoms in the primitive cell, 32.41 Å³ per atom, 5.70 g/cm³", "Neighbours: Sr has 6 Sb at 3.44 Å and 6 Cd at 4.05 Å. Cd has 4 Sb (3 at 2.95 and 1 at 3.05 Å), 3 Cd at 3.50 Å and 3 Sr at 4.05 Å. Sb has 4 Cd (3 at 2.95 and 1 at 3.05 Å) and 3 Sr at 3.44 Å.", "Formation energy: −0.522 eV per atom, from fcc Sr (space group Fm-3m, ferromagnetic in revPBE, unlike the real metal), hcp Cd (space group P6_3/mmc) and rhombohedral Sb (space group R-3m).", "Magnetism: no moments. No lower state came from starting with parallel spins.", "Band gap (revPBE): none, as the valence and conduction bands overlap, by at least 0.06 eV. The density of states at the Fermi level, averaged over about 0.1 eV, is under 0.02 per eV per atom."]}, "run_times": {"this_calculation": ["revPBE single point, 5 runs (5 atoms): from 7 s (75 k-points, spin-polarised) to 13 s (700 k-points) on 4 vCPUs (Intel Xeon), summing to 46 s.", "revPBE relaxation (5 atoms, 288 k-points, 5 steps): 15 s on 4 vCPUs (Intel Xeon).", "revPBE single point with band energies, 3 runs (5 atoms, 320 k-points): from 8 s (bands at 9 k-points) to 21 s (bands at 190 k-points) on 4 vCPUs (Intel Xeon), summing to 38 s.", "revPBE single point with band energies (5 atoms, 320 k-points, bands at 542 k-points): 9 s on 16 vCPUs (AMD EPYC).", "Together these used 9.0 vCPU-minutes."]}}